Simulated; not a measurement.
{"formula": "EuHf(SO4)3", "space_group": "R3c", "property": "Mössbauer parameters", "of": {"nucleus": "151Eu"}, "method": {"name": "r²SCAN", "program": "dft", "known_error": "In our tests its isomer shifts missed 26 measured ones by 1.3 mm/s on average, of a range of 14."}, "notes": ["The parameters are for atoms at rest. Velocities are for the γ ray of 21.54 keV. The coupling is eQVzz, for the ground level's tabulated quadrupole moment Q of +903 mb (Stone, IAEA, INDC(NDS)-0833, 2021).", "The isomer shift is against EuF₃, from the density at the nucleus by a straight line that is fitted to the measured shifts of 26 sites. It spreads the shifts of Eu(II) about half as widely again as they are measured. For Eu(III) it has held only in oxides and a fluoride. Beside Cl and Br, r²SCAN left that ion partly divalent, and its shift 4 mm/s too low. We haven't compared this nucleus's calculated couplings with measured ones.", "Spin–orbit coupling is left out, which can move the gradients at and beside Eu and Hf. In our tests it moved some heavy elements' by next to nothing, and Bi's in Bi₂Se₃ by over half.", "The gradients are those of the magnetic state, whose order, uneven filling of the orbitals or slight distortion can give a site a gradient or an asymmetry that the structure's symmetry forbids.", "The line was fitted to shifts from −13.6 to +0.8 mm/s, so one outside that range may be further off.", "The remaining notes are on the crystal's structure and ground state.", "r²SCAN can make the volume of a compound of divalent Eu 5% too small.", "Going by its formulas, the lowest mixture of competing phases holds more trivalent Eu than the crystal does. r²SCAN binds that ion too weakly, and so puts the crystal too low against that mixture, by up to about 40 meV per atom.", "r²SCAN puts europium's filled 4f states too high, so the real gap may be much wider than r²SCAN's.", "With spin–orbit coupling a gap in r²SCAN is usually too narrow, so it needn't be nearer the real one than the gap without.", "r²SCAN can choose the wrong magnetic order, or give one to a crystal that really has none."], "caution": "The crystal's structure or ground state is in some doubt; see the notes after the results.", "structure": {"cell": {"a": 9.086, "c": 23.346}, "sites": [["Eu", "6a", 0, 0, 0.0005], ["Hf", "6a", 0, 0, 0.2212], ["S", "18b", 0.0878, 0.3679, 0.2884], ["O", "18b", 0.0143, 0.2008, 0.573], ["O", "18b", 0.02, 0.2722, 0.9767], ["O", "18b", 0.0999, 0.2135, 0.2724], ["O", "18b", 0.2165, 0.4518, 0.3358]], "relaxed_in": "r²SCAN", "starting_structure": "a guess, made by putting other elements into another crystal's structure, and relaxing or resizing it with learned potentials"}, "values": {"sites": {"Eu": {"isomer_shift_mm_per_s": -14.5, "quadrupole_coupling_mm_per_s": 14.84, "Vzz_1e21_V_per_m2": 11.8, "asymmetry": 0, "Vzz_axis": "along c"}}}, "ground_state": {"method": "r²SCAN", "program": "dft", "energy_above_hull_meV_per_atom": 18, "magnetic_order": "ferromagnetic", "kind_of_order_is_decided_in_this_method": false}, "notes_on_the_results": {"notes": ["No hyperfine field is given, since in our tests at Eu and Gd its contact part was 3 to 8 times the whole measured field.", "The remaining notes are on the crystal's structure and ground state.", "The magnetic order is undecided, since the lowest states are too close to rank with confidence.", "The ground state's band edges weren't searched for again with spin–orbit coupling, so its gap with that may be too wide."]}, "run_times": {"this_property": ["r²SCAN single point with electric field gradients (34 atoms, 4×4×4 k-mesh, spin-polarised): 27 s on 16 vCPUs (AMD EPYC)."]}}